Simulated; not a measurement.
{"formula": "Nb2Co2Ir", "space_group": "P4/mbm", "property": "Mössbauer parameters", "of": {"nucleus": "193Ir"}, "method": {"name": "r²SCAN", "program": "dft", "known_error": "These runs use the DFT code's usual PAW data, as the ground state did."}, "notes": ["The hyperfine field rests on the calculated magnetic order, leaves out its orbital and dipolar parts, which can be as large, and isn't given as a value. It has hardly been tested at this nucleus, and may be several times off.", "Spin–orbit coupling is left out, which can move the gradients at and beside Ir. In our tests it moved some heavy elements' by next to nothing, and Bi's in Bi₂Se₃ by over half.", "The gradients are those of the magnetic state, whose order, uneven filling of the orbitals or slight distortion can give a site a gradient or an asymmetry that the structure's symmetry forbids.", "The remaining notes are on the crystal's structure and ground state.", "r²SCAN puts the magnetic metals Cr, Fe and Co too low in energy beside many of their compounds, so one that has been made can seem unstable, most of all where that element is among its competing phases.", "r²SCAN can give a metal moments that are too large, or that the real one lacks, and can choose the wrong order."], "values": {"sites": {"Ir": {"isomer_shift_mm_per_s": 0.57, "quadrupole_splitting_mm_per_s": 2.59, "Vzz_1e21_V_per_m2": 16.8, "asymmetry": 0, "Vzz_axis": "along c", "contact_hyperfine_field_T": null}}}, "structure": {"cell": {"a": 6.762, "c": 3.086}, "sites": [["Nb", "4g", 0.1823, 0.6823, 0], ["Co", "4h", 0.3805, 0.8805, 0.5], ["Ir", "2b", 0, 0, 0.5]], "relaxed_in": "r²SCAN", "starting_structure": "a calculated one from the Alexandria database"}, "ground_state": {"method": "r²SCAN", "program": "dft", "energy_above_hull_meV_per_atom": 54, "magnetic_order": "antiferromagnetic"}, "notes_on_the_results": {"notes": ["The parameters are for atoms at rest. Velocities are for the γ ray of 73 keV. The splitting has the sign of eQVzz, for the ground level's tabulated quadrupole moment Q of +751 mb (Stone, IAEA, INDC(NDS)-0833, 2021).", "At Ir the calculation gives a contact hyperfine field of zero.", "By Löwdin's projections in the DFT code, Ir's d orbitals hold 7.93 electrons, and dxy + dx²−y² − (dxz + dyz)/2 − dz² is 0.00, with z along the axis of Vzz. These counts move charge from anions to cations, so they compare only between sites with like neighbours, and to about 0.03 electron. A positive imbalance makes Vzz more positive, but uneven p orbitals, which aren't counted, often outweigh it.", "The isomer shift is against Ir metal, from the density at the nucleus by a straight line that is fitted to the measured shifts of 7 sites. So few sites make the known error itself unsure, and five of them are complex ions, which we calculated in salts of our own choice."]}, "run_times": {"this_property": ["r²SCAN single point with electric field gradients (10 atoms, 2,754 k-points, spin-polarised): 3.0 min on 16 vCPUs (Intel Xeon).", "r²SCAN single point with electric field gradients on a coarser k-mesh as a check (10 atoms, 1,274 k-points, spin-polarised): 3.3 min on 4 vCPUs (Intel Xeon).", "r²SCAN single point (10 atoms, 648 k-points, spin-polarised): 60 s on 16 vCPUs (AMD EPYC).", "Together these used 78 vCPU-minutes."]}}